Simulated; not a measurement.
{"formula": "MgO", "space_group": "Fm-3m", "property": "point defect", "of": {"defect": "interstitial Fe"}, "method": {"name": "HSE06 supercell at one k-point, with the atoms relaxed from where r²SCAN left them after a search in PBEsol, and corrected for its size, with r²SCAN's changes of energy in a larger supercell of 160 atoms", "program": "VASP 6.6.1, with our DFT code for the band gap and the permittivities, and pydefect 0.10.1 for the correction", "known_error": "Twelve levels of V to Ni in five semiconductors, none an oxide or halide, lay 0.2 eV too near the valence band on average and up to 0.75; those tests had no larger supercell and no relaxation in the hybrid. This method failed a later check on impurities of many sorts, though it would have passed without the cases in Ge. It missed 11 of 52 measured levels, and we allowed at most a fifth. With each missed one put at a band edge, it was off by 17% of the gap on average, and a guess of mid-gap by 24%. That leaves out 54 more, which it hadn't settled or hadn't been run for. Of the 33 in hosts other than Ge it missed 2, and was off by 9%, against that guess's 24%."}, "notes": ["Only its likeliest places were calculated, so a lower one may have been missed. Only the nearest neighbours are listed, so longer bonds may be left out.", "The remaining notes are on the crystal's structure and ground state.", "The gap in r²SCAN is typically 20 to 30% too narrow, by our tests."], "caution": "Some of these results are doubtful; see the notes after them.", "values": {"host_band_gap_eV": 6.54, "stable_charges": [3, 2, 1, 0], "further_charges_may_be_stable": true, "transition_levels": [{"charges": "+3/+2", "above_valence_band_eV": 1.03, "below_conduction_band_eV": 5.51}, {"charges": "+2/+1", "above_valence_band_eV": 3.45, "below_conduction_band_eV": 3.09}, {"charges": "+1/0", "above_valence_band_eV": 5.47, "below_conduction_band_eV": 1.07}], "capture_of_a_carrier": {"charge_before": 1, "captures": "hole", "zero_phonon_line_eV": 3.45, "relaxation_energy_eV": 1.53, "mean_phonon_energy_meV": 62, "huang_rhys_factor": 24.5, "classical_barrier_to_nonradiative_capture_eV": 0.61, "emission_peak_if_radiative_eV": 1.92, "emission_width_at_300_K_eV": 0.79}}, "structure": {"cell": {"a": 4.204}, "sites": [["Mg", "4a", 0, 0, 0], ["O", "4b", 0.5, 0.5, 0.5]], "relaxed_in": "r²SCAN", "starting_structure": "a measured one from the Crystallography Open Database"}, "ground_state": {"method": "r²SCAN", "program": "our DFT code", "energy_above_hull_meV_per_atom": 0, "magnetic_order": "none"}, "notes_on_the_results": {"notes": ["Charges from +4 to 0 were calculated, in a supercell of 78 atoms whose images lie 9.9 Å apart. There, at one mean-value k-point, away from Γ, VASP relaxed 24 defect structures with PBEsol, and then, with r²SCAN, the best at each charge that the defect held. A relaxation stops, often at its first step in the second functional, once it is predicted to gain under 4 meV more in the first or 8 meV in the second, and that gain is counted. One that runs out of steps may have up to 50 meV left. The size correction (after Kumagai and Oba) uses a static permittivity of 9.8.", "VASP then relaxed the perfect cell and five of the defect's structures in HSE06, on the same lattice. The perfect cell's atoms hardly moved. The valence-band top is the perfect cell's highest level, moved by r²SCAN's step from its k-point to the true top, and the gap of 6.5 eV is HSE06's by our DFT code.", "With r²SCAN, VASP also relaxed the states that are stable or nearly so in a larger supercell, of 160 atoms whose images lie 12.6 Å apart, and corrected them likewise. That changed their energies by −0.14 eV at +3, −0.14 eV at +2, −0.12 eV at +1 and −0.08 eV at 0. HSE06 wasn't run in that cell, and its energies at those charges are given the same changes.", "As the Fermi level rises through the gap, the defect's charge goes from +3 to +2, then +1, then 0. (+3/+2) lies 1.03 eV above the valence-band top and 5.51 eV below the conduction-band bottom. (+2/+1) lies 3.45 eV above the valence-band top and 3.09 eV below the conduction-band bottom. (+1/0) lies 5.47 eV above the valence-band top and 1.07 eV below the conduction-band bottom. No negative state was found to be stable in the gap.", "Counting from the valence-band top, the study from r²SCAN's energies, in the same gap, has (+3/+2) at 1.36 eV; (+2/+1) at 3.47 eV; (+1/0) at 5.31 eV.", "At a charge of +2, with four unpaired electrons and 88% of the atoms' spin on one Fe, it has 4 O at 1.79 to 2.10 Å. At a charge of +1, with three unpaired electrons and 93% of the atoms' spin on one Fe, it has 3 O at 1.78 to 1.99 Å and 1 Mg at 2.13 Å, and one Mg atom has moved 0.8 Å away from it. At a charge of +3, with five unpaired electrons and 80% of the atoms' spin on one Fe, it has 4 O at 1.82 Å. At a charge of 0, with two unpaired electrons and 93% of the atoms' spin on one Fe, it has 1 O at 1.73 Å.", "In HSE06 some of the charge is in a band at a charge of +4, so that state is left out.", "The defect's own relaxation in HSE06 gained 0.01 eV at +3, 0.01 eV at +2, 0.01 eV at +1 and 0.01 eV at 0.", "At a charge of +1 the defect can capture a hole from the valence-band top, which frees 3.45 eV. The atoms then move, by 4.2 amu^½ Å in mass-weighted distance, and give 1.53 eV to phonons, so the emission peaks at 1.92 eV. Of that relaxation, 0.49 eV is the correction for the cell's size, mostly for the ions' polarisation beyond it. The motion and its forces are only those within the cell. By the forces that set off that motion, the phonons' mean energy is 62 meV, and so the Huang–Rhys factor is 25. That makes the band 0.73 eV wide at half its height in the cold, and 0.79 eV at 300 K. The two states' parabolas cross 0.61 eV up, which is the classical barrier to capture without light. Any error in HSE06's gap passes into these energies. Stiff modes rule the phonons' mean energy, so the Huang–Rhys factor is a lower bound. This isn't the light of a transition within Fe's own d or f shells, which wasn't calculated. In our one test, HSE06 put the emission of C in GaN 0.6 eV too low.", "Where Fe has a partly filled d or f shell, its levels are less sure, since its starting structures and spins come from semilocal functionals, and a hybrid too can misplace such a shell. No run was made at a negative charge, since the search stops where PBEsol shows no level of the defect's own for more electrons, so such a state isn't ruled out.", "HSE06 often makes so wide a gap too narrow, by a few tenths of an eV or, in the widest, by over 2 eV, so levels may lie further from one edge or both than is given, and one just inside the true gap may be missed.", "The functionals r²SCAN, HSE06 and DD-RSH-CAM agree that this defect can turn positive (a donor level), but not on its charges: in r²SCAN and HSE06 it is stable at a charge of +3, +2, +1 and 0; in DD-RSH-CAM at +4, +3, +2, +1 and 0. A level counts here however deep it is, and needn't dope the crystal. Further charges may be stable in each. Of the levels that can be compared, (+3/+2) differs most: r²SCAN, HSE06 and DD-RSH-CAM put it 21%, 16% and 30% of the way up their gaps, and differ by 14% of the gap. These results aren't independent: each hybrid starts from r²SCAN's structures and spins and tries no other charge, and r²SCAN takes HSE06's band edges.", "Across a series of dopants between the atoms in this crystal, r²SCAN, HSE06 and DD-RSH-CAM mostly agree on the trend of the levels that all three give as values. Among 10 dopants, 93 pairs of those levels have the same charges and lie at least 5% of the gap apart in some functional, and all three put 79 of these pairs in the same order. That leaves out any level that one of them doesn't settle, on which they may agree less. On whether a dopant can turn positive, negative, both or neither anywhere in the gap, they agree for 8 of the 9 whose stable charges all three give.", "The remaining notes are on the crystal's structure and ground state.", "Learned potentials relaxed some other structures of this formula and put them higher, and DFT didn't calculate them, so one may still be lower."]}, "run_times": {"this_property": ["Our DFT code, r²SCAN single point (2 atoms, 8×8×8 k-mesh): 4 s on 4 vCPUs (Intel Xeon).", "Our DFT code, HSE06 single point (2 atoms, 7×7×7 k-mesh): 2 s on 16 vCPUs (Intel Xeon).", "Our DFT code, r²SCAN single point with band energies (2 atoms, 10×10×10 k-mesh, bands at 4 k-points): 6 s on 4 vCPUs (Intel Xeon).", "Our DFT code, r²SCAN DFPT Γ-point phonons, permittivity and Born charges with their ground state (2 atoms, 8×8×8 k-mesh, further k-points of its own for the field's response): 7 s on 4 vCPUs (Intel Xeon).", "pydefect, finite-size charge corrections, 34 runs: 2 to 4 s each on 4 vCPUs (AMD EPYC), summing to 84 s.", "Its runs, timed or not, include those on the perfect crystal, and the semilocal search for the defect's structures."]}}